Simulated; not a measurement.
{"formula": "La2NBr2F", "space_group": "Ibam", "property": "orbital make-up of the electronic states", "method": {"name": "r²SCAN, with Löwdin's projections of the states", "program": "our DFT code", "known_error": "In our tests on 61 crystals, our DFT code and VASP agreed within 0.05 eV on a centre and 1 point on a share nine times in ten, but another choice of orbitals often changes a share by 10 to 60% of itself, and typically moves a centre by 0.1 eV, or by 0.3 for an early metal's d and 0.7 for a metal's p."}, "notes": ["Our DFT code projects the states on free atoms' orbitals, made orthogonal by Löwdin's method, and our own script averages over energy, so counts and shares are approximate.", "A shell's centre is the mean energy of the middle 80% of its filled states, over all its element's atoms, and its marks are the means around their 10% and 90% points. Its count includes its share of the bonds, so a formally empty shell has one too.", "What a shell has below the lowest energy that is counted, as in the 2s bands of N, O and F, is left out, so its count can be short.", "Energies are from the valence-band top, and states are counted down to −12 eV. A shell may have gaps between its marks, so its centre is a mean and needn't be a level. Weight in a distant band can pull a mark far out, and the centre too.", "The shares of the highest filled and the lowest empty state are means over any states that are degenerate with them. Those within 0.3 eV can differ, since a flatter band nearby can outweigh that state.", "The rest of the states lies in shells that aren't named, such as most elements' outer s, or in no orbital, as between the atoms. Most metals' empty p shells aren't projected on, so their neighbours' counts and shares take in part of that weight.", "The d shell of La is wide enough to take in part of the neighbours' states, so its weight in the filled states can be too high.", "The f shell of La is empty in the free atom, so its count is mixed in from other states, and its weight in the filled states depends much on the projection.", "r²SCAN puts the empty f levels of La too low, so their share of the lowest empty states can be too high.", "These states are calculated without spin–orbit coupling, which would split Br 4p.", "The remaining notes are on the crystal's structure and ground state.", "The gap of a halide in r²SCAN is typically 25 to 35% too narrow, by our tests."], "structure": {"cell": {"a": 6.016, "b": 14.862, "c": 5.983}, "sites": [["La", "8j", 0.2154, 0.0838, 0], ["N", "4a", 0, 0, 0.25], ["Br", "8j", 0.2323, 0.3193, 0], ["F", "4b", 0.5, 0, 0.25]], "relaxed_in": "r²SCAN", "starting_structure": "a calculated one, made by putting other elements into a structure from the Materials Project or the Crystallography Open Database and relaxing it with the learned potential PET-OMat"}, "values": {"filled_shells": {"La 5d": {"electrons_per_atom": 1.4, "centre_eV": -2.36, "lower_mark_eV": -7.6, "upper_mark_eV": -0.4}, "La 4f": {"electrons_per_atom": 0.2, "centre_eV": -1.13, "lower_mark_eV": -5.6, "upper_mark_eV": -0.2}, "N 2p": {"electrons_per_atom": 3.8, "centre_eV": -0.6, "lower_mark_eV": -1.6, "upper_mark_eV": -0.2}, "Br 4p": {"electrons_per_atom": 5.4, "centre_eV": -2.52, "lower_mark_eV": -3.5, "upper_mark_eV": -1.4}, "F 2p": {"electrons_per_atom": 5.5, "centre_eV": -5.24, "lower_mark_eV": -5.5, "upper_mark_eV": -4.6}}, "shares_within_0.3_eV_of_the_valence_band_top_percent": {"N 2p": 59, "Br 4p": 17, "La 5d": 11, "La 4f": 8, "F 2p": 1, "the rest": 4}, "shares_within_0.3_eV_of_the_conduction_band_bottom_percent": {"La 5d": 62, "La 4f": 26, "Br 4p": 1, "the rest": 10}, "shares_of_the_highest_filled_state_percent": {"N 2p": 62, "Br 4p": 15, "La 5d": 11, "La 4f": 9, "F 2p": 1, "the rest": 2}, "shares_of_the_lowest_empty_state_percent": {"La 5d": 66, "La 4f": 21, "the rest": 12}}, "ground_state": {"method": "r²SCAN", "program": "our DFT code", "energy_above_hull_meV_per_atom": 0, "magnetic_order": "none"}, "run_times": {"this_property": ["Our DFT code, r²SCAN single point with density of states (12 atoms, 5×5×5 k-mesh, 10×10×10 k-mesh for the density of states): 69 s on 16 vCPUs (Intel Xeon)."]}}